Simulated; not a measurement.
{"formula": "Na2CaZrSi2O7F2", "space_group": "P2_1/c", "property": "point defect", "of": {"defect": "Cl on O's site", "site": ["O", "4e", 0.1343, 0.5194, 0.226]}, "method": {"name": "HSE06 supercell at one k-point, with the atoms held where r²SCAN left them after a search in PBEsol, and corrected for its size", "program": "VASP 6.6.1, with our DFT code for the band gap and the permittivities, and pydefect 0.10.1 for the correction"}, "notes": ["The remaining notes are on the crystal's structure and ground state.", "The gap in r²SCAN is typically 20 to 30% too narrow, by our tests."], "caution": "Some of these results are doubtful; see the notes after them.", "structure": {"cell": {"a": 7.276, "b": 10.495, "c": 10.018, "beta": 89.93}, "sites": [["Na", "4e", 0.1139, 0.0743, 0.1182], ["Na", "4e", 0.3721, 0.5648, 0.3781], ["Ca", "4e", 0.1278, 0.7017, 0.1076], ["Zr", "4e", 0.3735, 0.197, 0.3892], ["Si", "4e", 0.097, 0.1193, 0.6697], ["Si", "4e", 0.3457, 0.6203, 0.8345], ["O", "4e", 0.1253, 0.6507, 0.8382], ["O", "4e", 0.1343, 0.5194, 0.226], ["O", "4e", 0.1625, 0.143, 0.5156], ["O", "4e", 0.1666, 0.2363, 0.7648], ["O", "4e", 0.381, 0.0245, 0.2861], ["O", "4e", 0.4126, 0.6464, 0.9859], ["O", "4e", 0.4221, 0.7285, 0.7333], ["F", "4e", 0.1331, 0.611, 0.5168], ["F", "4e", 0.3742, 0.1267, 0.9879]], "relaxed_in": "r²SCAN", "starting_structure": "a measured one from the Crystallography Open Database"}, "values": {"host_band_gap_eV": 6.73, "stable_charges": null, "transition_levels": [{"charges": "+1/-1", "above_valence_band_eV": null, "below_conduction_band_eV": null}]}, "ground_state": {"method": "r²SCAN", "program": "our DFT code", "energy_above_hull_meV_per_atom": 0, "magnetic_order": "none"}, "notes_on_the_results": {"notes": ["Charges from +1 to −1 were calculated, in a supercell of 120 atoms whose images lie 12.4 Å apart. There, at one mean-value k-point, away from Γ, VASP relaxed 13 defect structures with PBEsol, and then, with r²SCAN, the best at each charge that the defect held. A relaxation stops, often at its first step in the second functional, once it is predicted to gain under 4 meV more in the first or 8 meV in the second, and that gain is counted. One that runs out of steps may have up to 50 meV left. The size correction (after Kumagai and Oba) uses a static permittivity of 7.4 to 13.1 by axis. Of three sites it is on the one that is lowest at a charge of +1, by 0.80 and 1.89 eV in PBEsol. Its other charges were started only there, and on another site its levels may differ. Of the seven sites that O has, only three were calculated.", "VASP then ran HSE06 on four of the defect's structures and on the perfect cell, with the atoms held. Those are the states that were stable in r²SCAN or might become so, and the hybrid hasn't tested any other charge. The valence-band top is the perfect cell's highest level, moved by r²SCAN's step from its k-point to the true top, and the gap of 6.7 eV is HSE06's by our DFT code.", "The study in r²SCAN has these doubts. At a charge of −1, but for the move of the conduction-band bottom to HSE06's, electrons are bound hardly more deeply than in the perfect crystal, if at all, and may lie on the host. So that charge isn't counted. Whether a charge more negative than +1 is stable isn't known, since that turns on an energy that this method can't give. The hybrid ran only on its structures, so a level beside a charge of −1 isn't settled here either.", "As the Fermi level rises through the gap, the defect's charge seems to go from +1 to −1. (+1/−1) isn't settled: at a charge of 0, the study in r²SCAN, with self-interaction taken out, traps its electron, and the hybrid binds it less than that study does, and by under 0.6 eV if at all, on a structure from that study. Whatever that state's energy, the charges +1 and −1 cross 5.26 eV above the valence-band top and 1.47 eV below the conduction-band bottom, so the donor level is at least that deep. The charge of −1 may not be stable at all, since the state at a charge of 0 may lie lower.", "Counting from the valence-band top, the study from r²SCAN's energies, in the same gap, has (+1/−1) at 5.18 eV. Not all of that study's levels are settled.", "At a charge of +1, it has 1 Si at 2.07 Å, 2 Na at 2.56 to 2.74 Å and 1 Ca at 2.66 Å, where O had 1 Si at 1.59 Å, 1 Ca at 2.25 Å and 2 Na at 2.36 to 2.46 Å, and lies 0.3 Å off the site. At a charge of −1, it has 3 Na at 2.43 to 2.88 Å, 1 F at 2.71 Å, 2 Ca at 2.76 to 2.86 Å and 1 O at 2.89 Å, where O had 1 Si at 1.59 Å, 1 Ca at 2.25 Å and 2 Na at 2.36 to 2.46 Å (of which 1 Si is now 3.33 Å away), and lies 2.0 Å off the site, and one F atom has moved 1.6 Å away from the defect's site.", "These further numbers aren't settled. A state at a charge of 0 isn't counted, since a carrier is bound less than in r²SCAN with its self-interaction taken out. If it is counted, then by HSE06's own states, at +1, 0 and −1, the metastable (+1/0) lies 0.56 eV below the conduction-band bottom.", "At a charge of −1 it has moved so far that it is really an interstitial beside a vacancy. Only the nearest neighbours are listed, so longer bonds may be left out.", "HSE06 often makes so wide a gap too narrow, by a few tenths of an eV or, in the widest, by over 2 eV, so levels may lie further from one edge or both than is given, and one just inside the true gap may be missed."], "on_the_method": {"known_error": "Twenty donors' levels were 0.13 eV from measured ones on average, but the eight deeper than 0.1 eV were 0.3 off and the worst 1.2."}}, "run_times": {"this_property": ["Our DFT code, r²SCAN single point (60 atoms, 16 k-points): 8 s on 16 vCPUs (AMD EPYC).", "Our DFT code, HSE06 single point with band energies (60 atoms, 12 k-points, bands at 3 k-points): 5.2 min on 32 vCPUs (Intel Xeon).", "Our DFT code, r²SCAN single point with band energies (60 atoms, 36 k-points, bands at 4 k-points): 39 s on 16 vCPUs (Intel Xeon).", "Our DFT code, r²SCAN DFPT Γ-point phonons, permittivity and Born charges with their ground state (60 atoms, 16 k-points, further k-points of its own for the field's response): 7.2 min on 16 vCPUs (Intel Xeon).", "pydefect, finite-size charge corrections, 22 runs: 2 to 4 s each on 4 vCPUs, summing to 59 s.", "Its runs, timed or not, include those on the perfect crystal, and the semilocal search for the defect's structures."]}}